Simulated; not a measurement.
{"material": "amorphous SiO₂/largely crystalline HfO₂ with an oxide layer of Sm", "family": "dipole layers between amorphous silica and largely crystalline hafnia", "design": {"dopant": "Sm", "codopant": null, "share": 50}, "added_cations_1e14_per_cm2": {"Sm": 7.26}, "method": "Learned potentials made this structure. NEP89 quenched the two films, and PET-MAD relaxed them, and then, with every mass set to 25 u, melted the middle of the stack at 5000 K, held it at 3200 K for 4.5 ps, cooled it to 1400 K in 9 ps and then to 100 K, and relaxed it. r²SCAN in our DFT code at 500 eV (PAW, Γ point, dipole correction) then relaxed it for up to 12 steps, towards 0.12 eV/Å. Atoms tagged 0 stayed where the potentials put them, and those tagged 2 moved as one body. The undoped stacks' and crystalline oxides' values were calculated beforehand in our DFT code, with the same PAW files. A threshold shift is the vacuum step of a blank, which is the same stack with a layer of HfO₂, less this stack's. The learned potential is poor for open 4f shells, so it melted Y in place of Sm, and only the DFT relaxation tells the two apart. There Sm is trivalent, with its 4f electrons held in the core, so their levels are left out of the gap.", "check_against_measurements": "This method missed its check: for six elements, differences between mean shifts were 0.32 V off, where 0.25 was allowed and predicting no change gives 0.44. That supports a large change's direction, and not its size. The other quantities are unchecked. No measured shift was compared for Sm.", "limits": "There is no silicon channel, gate metal or fixed charge, and the layer was put at the interface by hand. The potentials have no explicit long-range electrostatics. PET-MAD's energies favour large dipoles more than r²SCAN's do, so it probably exaggerates differences between layers. The slab's free faces can set its gap. The melt's height is fixed by an assumed volume for each oxide, which the added thickness mostly repeats.", "note": "This is one small glass. Its step scatters from glass to glass by 0.6 to 1.2 V, depending on the layer, so only the mean of many is a prediction. A state's shares are as our DFT code divides it among the atoms, and another division would give other shares.", "caution": "Some of these results are doubtful; see the notes after them.", "zero_of_the_shifts": "The blank only adds HfO₂ to HfO₂, which should shift nothing, yet its vacuum step lies 0.26 ± 0.05 V from that of the stack with no layer, for an unknown cause. So the zero of these shifts is unsure by about that much, and those from the blank were mostly more negative than the measured ones.", "threshold_shift_of_all_cells_V": {"mean": -0.612, "standard_error": 0.08, "cells": 127, "mean_from_the_stack_with_no_layer": -0.344}, "r2SCAN": {"vacuum_step_hafnia_less_silica_eV": -1.903, "slab_gap_eV": 3.923, "highest_filled_state_shares": {"O": 0.94, "Si": 0.01, "Hf": 0.03, "Sm": 0.03}, "lowest_empty_state_shares": {"O": 0.4, "Si": 0.0, "Hf": 0.6, "Sm": 0.0}, "threshold_shift_V": 0.608, "largest_force_left_eV_per_angstrom": 0.446, "dopants": {"Sm": {"effective_coordination_number": 5.15, "oxygen_bond_angstrom": 2.313, "share_of_its_oxygens_on_Si": 0.38, "share_of_its_oxygens_on_Hf": 0.59}}, "Si_O_Si_bridges": 43, "oxygens_on_one_Si": 10, "O_O_bonds": 0}, "structure_from_the_learned_potentials": {"cell_angstrom": [10.5, 10.5, 29.0], "elements": "O O Si O O O O Si O O O Si O O O Si O Si Si O O O O O O O Si O Si Si O O O Si O O Si O Si O Si O O O O Si O O Si O Si O O O O Si O O Si O O Si Si O O Si Si O Si Si O O O O Hf O O O O O O O O O Hf Hf O Hf Hf O O Hf O Hf O O O Hf O Hf Hf O O O O O O Hf Hf O O O Hf Hf O O Hf O Hf O O Hf O O O Hf O O O O Hf Hf O Hf O O O Hf O O O O Hf Hf Sm Sm Sm Sm Sm Sm O O O O O O O O O Sm Sm O O O", "tags": "10001001100001100100101100100110101011111001100111110011100001001111001122121112221222121112211211212121222122111212121122221221111222112111212111111111111111111111", "positions_angstrom": [[6.751, 8.039, 10.314], [10.329, 9.98, 5.344], [3.38, 1.358, 6.047], [6.757, 5.049, 8.241], [0.63, 9.191, 9.851], [6.169, 8.656, 5.544], [4.841, 9.188, 7.726], [3.254, 9.024, 11.033], [6.866, 8.007, 15.552], [3.032, 5.545, 5.119], [8.821, 7.913, 5.42], [7.364, 7.682, 6.087], [7.902, 3.769, 6.272], [9.394, 4.646, 10.545], [4.696, 1.196, 13.593], [0.332, 0.782, 6.162], [10.494, 8.426, 7.452], [5.355, 2.284, 9.72], [10.331, 9.633, 8.542], [9.469, 2.91, 8.268], [0.362, 2.498, 10.62], [4.723, 3.605, 8.868], [9.001, 7.021, 9.537], [5.582, 0.869, 8.996], [10.488, 4.592, 6.564], [1.016, 7.548, 5.153], [10.225, 3.6, 9.602], [3.54, 8.05, 5.781], [9.413, 3.357, 6.708], [6.476, 6.828, 11.425], [2.401, 1.784, 12.367], [0.295, 0.471, 7.766], [4.504, 1.968, 11.018], [10.304, 8.426, 5.822], [3.346, 7.452, 10.811], [1.853, 0.997, 5.727], [0.414, 8.667, 11.381], [7.999, 6.371, 11.878], [4.917, 10.035, 13.408], [0.172, 2.198, 13.315], [3.961, 2.203, 12.503], [9.912, 2.078, 5.84], [6.963, 6.157, 5.784], [5.495, 6.928, 12.688], [0.913, 4.572, 9.034], [3.625, 4.202, 5.885], [1.872, 6.428, 7.284], [1.87, 9.179, 11.993], [7.936, 8.188, 9.175], [3.291, 9.992, 9.659], [5.999, 4.471, 9.488], [4.434, 9.715, 11.908], [3.558, 1.579, 7.654], [3.666, 2.724, 5.196], [6.548, 9.776, 13.476], [4.243, 0.089, 8.496], [5.696, 5.591, 10.597], [4.324, 0.111, 5.58], [2.386, 6.914, 5.801], [5.187, 4.408, 6.253], [7.48, 7.823, 7.687], [9.318, 6.229, 10.906], [4.714, 9.126, 6.125], [2.556, 3.998, 7.109], [0.147, 7.018, 11.483], [1.089, 2.765, 12.084], [7.178, 9.499, 14.928], [4.239, 9.161, 14.538], [6.7, 4.818, 6.63], [1.29, 4.928, 7.52], [1.586, 4.276, 12.24], [8.743, 9.609, 9.036], [6.42, 5.961, 23.817], [1.17, 8.715, 22.056], [2.668, 3.65, 18.342], [1.161, 5.988, 21.865], [10.269, 5.465, 15.399], [8.477, 0.044, 17.934], [6.118, 1.948, 19.568], [4.674, 8.717, 22.044], [4.672, 0.742, 21.859], [6.42, 0.711, 23.812], [8.106, 5.154, 18.14], [2.917, 5.963, 23.81], [9.922, 9.835, 22.354], [8.168, 1.998, 23.449], [2.904, 4.797, 20.2], [8.168, 7.247, 23.446], [1.308, 0.773, 19.691], [4.672, 4.497, 18.308], [1.081, 5.104, 18.218], [4.67, 2.0, 23.443], [4.668, 3.466, 22.054], [4.674, 0.561, 19.723], [6.445, 4.874, 20.26], [9.919, 8.4, 23.881], [3.512, 7.433, 16.768], [8.119, 0.823, 19.77], [6.417, 8.402, 23.868], [4.652, 5.973, 19.753], [4.669, 7.252, 23.438], [6.291, 7.22, 19.205], [6.417, 3.152, 23.878], [8.443, 2.707, 19.237], [1.165, 3.463, 22.053], [9.917, 5.958, 23.817], [8.176, 8.712, 22.056], [10.185, 9.275, 17.048], [9.915, 4.582, 22.346], [9.916, 3.15, 23.874], [0.649, 8.701, 15.429], [9.862, 4.956, 20.209], [8.146, 6.41, 19.774], [2.916, 4.583, 22.346], [9.96, 0.026, 20.2], [2.923, 8.402, 23.867], [2.873, 8.667, 18.148], [9.923, 0.71, 23.825], [9.886, 3.862, 18.439], [2.882, 10.009, 20.232], [2.917, 3.151, 23.873], [2.922, 9.834, 22.342], [8.175, 0.736, 21.868], [4.671, 5.987, 21.861], [9.785, 7.473, 20.002], [1.168, 1.998, 23.445], [2.924, 0.71, 23.81], [8.762, 9.849, 15.06], [0.986, 7.724, 17.936], [6.557, 9.993, 20.127], [6.569, 3.58, 18.522], [6.42, 4.583, 22.348], [8.166, 3.459, 22.054], [1.166, 7.249, 23.445], [2.299, 3.507, 16.435], [4.62, 9.765, 18.198], [8.167, 5.986, 21.864], [0.988, 6.472, 19.717], [6.35, 5.269, 15.326], [0.84, 2.579, 18.963], [1.165, 0.74, 21.864], [1.353, 10.186, 18.023], [6.426, 9.835, 22.343], [8.298, 1.425, 16.068], [0.203, 10.413, 13.915], [6.73, 9.0, 17.794], [0.466, 3.287, 15.229], [1.55, 6.703, 15.741], [3.31, 5.678, 12.125], [4.866, 7.072, 14.847], [7.744, 2.254, 14.432], [3.029, 7.302, 19.622], [10.358, 1.009, 15.872], [8.719, 7.866, 17.436], [4.368, 3.672, 13.043], [9.304, 3.224, 16.66], [6.715, 3.122, 10.115], [9.827, 9.424, 12.258], [6.606, 0.014, 16.072], [8.245, 6.107, 16.005], [5.91, 3.224, 14.774], [6.602, 2.63, 16.829], [3.243, 1.864, 19.153], [2.943, 6.29, 14.141]]}, "structure_after_r2SCAN": {"cell_angstrom": [10.5, 10.5, 29.0], "elements": "O O Si O O O O Si O O O Si O O O Si O Si Si O O O O O O O Si O Si Si O O O Si O O Si O Si O Si O O O O Si O O Si O Si O O O O Si O O Si O O Si Si O O Si Si O Si Si O O O O Hf O O O O O O O O O Hf Hf O Hf Hf O O Hf O Hf O O O Hf O Hf Hf O O O O O O Hf Hf O O O Hf Hf O O Hf O Hf O O Hf O O O Hf O O O O Hf Hf O Hf O O O Hf O O O O Hf Hf Sm Sm Sm Sm Sm Sm O O O O O O O O O Sm Sm O O O", "tags": "10001001100001100100101100100110101011111001100111110011100001001111001122121112221222121112211211212121222122111212121122221221111222112111212111111111111111111111", "positions_angstrom": [[6.771, 8.101, 10.28], [10.329, 9.98, 5.344], [3.38, 1.358, 6.047], [6.757, 5.049, 8.241], [0.628, 9.173, 9.843], [6.169, 8.656, 5.544], [4.841, 9.188, 7.726], [3.239, 9.12, 10.924], [7.226, 8.732, 15.291], [3.032, 5.545, 5.119], [8.821, 7.913, 5.42], [7.364, 7.682, 6.087], [7.902, 3.769, 6.272], [9.347, 4.666, 10.497], [4.639, 1.434, 13.519], [0.332, 0.782, 6.162], [10.494, 8.426, 7.452], [5.305, 2.303, 9.746], [10.331, 9.633, 8.542], [9.469, 2.91, 8.268], [0.368, 2.585, 10.645], [4.723, 3.605, 8.868], [9.022, 7.065, 9.52], [5.55, 0.876, 9.049], [10.488, 4.592, 6.564], [1.016, 7.548, 5.153], [10.204, 3.625, 9.58], [3.54, 8.05, 5.781], [9.413, 3.357, 6.708], [6.508, 6.892, 11.366], [2.317, 1.973, 12.476], [0.295, 0.471, 7.766], [4.298, 2.082, 10.952], [10.304, 8.426, 5.822], [3.434, 7.577, 10.642], [1.853, 0.997, 5.727], [0.421, 8.622, 11.358], [8.021, 6.422, 11.85], [4.838, 10.308, 13.286], [0.073, 2.39, 13.37], [3.897, 2.416, 12.463], [9.912, 2.078, 5.84], [6.963, 6.157, 5.784], [5.547, 7.072, 12.624], [0.904, 4.588, 9.035], [3.625, 4.202, 5.885], [1.872, 6.428, 7.284], [1.887, 9.142, 11.947], [7.949, 8.228, 9.15], [3.196, 10.076, 9.569], [5.994, 4.475, 9.491], [4.324, 9.902, 11.821], [3.558, 1.579, 7.654], [3.666, 2.724, 5.196], [6.455, 10.111, 13.194], [4.233, 0.117, 8.462], [5.733, 5.637, 10.575], [4.324, 0.111, 5.58], [2.386, 6.914, 5.801], [5.187, 4.408, 6.253], [7.48, 7.823, 7.687], [9.324, 6.244, 10.868], [4.714, 9.126, 6.125], [2.556, 3.998, 7.109], [0.199, 6.966, 11.43], [0.975, 2.91, 12.129], [7.343, 10.198, 14.532], [4.177, 9.484, 14.467], [6.7, 4.818, 6.63], [1.29, 4.928, 7.52], [1.454, 4.427, 12.429], [8.748, 9.646, 9.022], [6.894, 6.782, 23.521], [1.644, 9.536, 21.76], [3.172, 4.426, 18.118], [1.636, 6.809, 21.569], [10.705, 5.884, 15.5], [8.773, 0.733, 17.645], [6.64, 2.79, 19.37], [5.148, 9.538, 21.749], [5.146, 1.563, 21.564], [6.894, 1.532, 23.516], [8.6, 5.839, 17.756], [3.391, 6.784, 23.515], [10.396, 10.656, 22.058], [8.642, 2.819, 23.153], [3.334, 5.598, 19.912], [8.643, 8.068, 23.151], [1.787, 1.63, 19.419], [5.153, 5.222, 18.036], [1.626, 5.903, 17.877], [5.144, 2.821, 23.147], [5.142, 4.287, 21.758], [5.17, 1.44, 19.482], [6.908, 5.654, 19.949], [10.394, 9.221, 23.585], [4.168, 8.006, 16.985], [8.564, 1.643, 19.457], [6.892, 9.224, 23.572], [5.128, 6.785, 19.429], [5.144, 8.073, 23.142], [6.71, 8.01, 19.037], [6.892, 3.973, 23.582], [8.982, 3.501, 18.912], [1.64, 4.284, 21.758], [10.391, 6.779, 23.521], [8.65, 9.533, 21.76], [10.585, 10.038, 17.134], [10.389, 5.403, 22.051], [10.39, 3.971, 23.578], [0.426, 8.946, 15.468], [10.355, 5.743, 19.818], [8.703, 7.25, 19.361], [3.39, 5.404, 22.051], [10.427, 0.822, 19.82], [3.397, 9.223, 23.572], [3.378, 9.467, 18.149], [10.397, 1.531, 23.53], [10.368, 4.627, 17.949], [3.371, 10.828, 19.971], [3.391, 3.972, 23.578], [3.397, 10.656, 22.047], [8.649, 1.557, 21.573], [5.145, 6.808, 21.565], [10.335, 8.267, 19.847], [1.642, 2.82, 23.15], [3.398, 1.532, 23.514], [8.829, 10.75, 14.338], [1.532, 8.546, 17.87], [6.986, 10.819, 19.857], [7.085, 4.38, 18.236], [6.894, 5.405, 22.052], [8.64, 4.28, 21.758], [1.641, 8.07, 23.149], [2.948, 4.119, 16.198], [4.993, 10.708, 17.927], [8.641, 6.808, 21.569], [1.49, 7.2, 19.516], [6.789, 5.859, 15.303], [1.316, 3.406, 18.657], [1.639, 1.561, 21.569], [1.892, 10.967, 17.818], [6.9, 10.656, 22.047], [8.672, 2.021, 15.632], [0.483, 10.579, 13.755], [7.002, 9.737, 17.521], [1.156, 3.937, 14.876], [1.904, 7.274, 15.911], [3.353, 5.92, 12.138], [5.174, 7.468, 14.871], [7.891, 3.006, 14.15], [3.488, 8.126, 19.626], [10.669, 1.049, 15.849], [9.016, 8.463, 17.559], [4.298, 3.9, 12.928], [9.959, 3.526, 16.341], [6.657, 3.131, 10.191], [9.863, 9.328, 12.286], [6.824, 0.741, 15.672], [8.703, 6.956, 15.678], [6.05, 3.79, 14.728], [7.129, 3.201, 16.678], [3.696, 2.7, 19.01], [3.183, 6.568, 14.214]]}, "notes_on_the_results": {"known_limit": "Where our DFT code holds a lanthanide's 4f shell in the core, it uses pslibrary's PAW files with an added f projector. That projector was set by agreement with VASP, so a repeat in VASP isn't wholly independent. "}, "run_times": ["melt and quench of 2 cells with the learned potential PET-MAD, 64 runs (164 atoms): 2,172 to 5,386 s each on 4 vCPUs (AMD EPYC, Intel Xeon).", "r²SCAN relaxation in our DFT code, 128 runs (164 atoms): 154 to 1,190 s each on 16 vCPUs (AMD EPYC, Intel Xeon).", "HSE06 single point in our DFT code, 4 runs (164 atoms): 457 to 624 s each on 16 vCPUs (AMD EPYC)."]}